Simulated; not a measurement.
{"formula": "BaNdGaO4", "space_group": "P2_12_12_1", "property": "band gap", "method": {"name": "HSE06, without phonons or spin–orbit coupling", "program": "our DFT code"}, "notes": ["HSE06's band edges were sought on its k-mesh, at points where the ground state's bands lie at or near their edges, and where its own levels pointed to a narrower gap. So a place that symmetry doesn't fix is usually taken from those bands, and is only rough.", "Real 4f levels can lie within the gap, and absorb light below it.", "Coordinates of k are in the reciprocal axes of the conventional cell.", "The remaining notes are on the crystal's structure and ground state.", "Nd is calculated as trivalent, with its 4f electrons held in the core, so their moment and levels are left out. Its PAW file is pslibrary's, regenerated with an added f projector that was set by agreement with VASP."], "structure": {"cell": {"a": 5.861, "b": 7.113, "c": 9.942}, "sites": [["Ba", "4a", 0.0058, 0.0797, 0.4211], ["Nd", "4a", 0.0136, 0.2476, 0.7996], ["Ga", "4a", 0.0134, 0.5347, 0.4172], ["O", "4a", 0.0009, 0.9017, 0.9227], ["O", "4a", 0.1648, 0.7504, 0.4707], ["O", "4a", 0.2436, 0.4469, 0.3036], ["O", "4a", 0.2445, 0.9859, 0.183]], "relaxed_in": "r²SCAN", "starting_structure": "a measured one from the Crystallography Open Database"}, "values": {"band_gap_eV": 5.48, "gap_type": "indirect, but nearly direct", "valence_top_at": "near k = (0.16, 0, 0)", "conduction_bottom_at": "Γ", "least_direct_gap_eV": 5.49, "least_direct_gap_at": "Γ"}, "ground_state": {"method": "r²SCAN", "program": "our DFT code", "energy_above_hull_meV_per_atom": 0, "band_gap_eV": 4.52, "magnetic_order_without_4f_moments": "none"}, "notes_on_the_results": {"notes": ["At their nearest, the two edges' k-points lie 0.17 Å⁻¹ apart."], "on_the_method": {"known_error": "In our tests on crystals other than halides to which it gave 4 to 6 eV, HSE06 missed 14 measured band gaps by 0.4 eV on average, nearly always too narrow, and 28 edges of absorption by as much, either way."}}, "run_times": {"this_property": ["Our DFT code, HSE06 single point with band energies (28 atoms, 18 k-points, bands at 8 k-points): 6.8 min on 16 vCPUs (AMD EPYC)."]}}